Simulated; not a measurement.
{"material": "Er on ZnO(10-10)", "family": "contacts to zinc oxide and gallium oxide", "design": {"semiconductor": "ZnO", "face": "(10-10)", "contact": "Er"}, "name": "Er on ZnO(10-10)", "semiconductor": "ZnO", "semiconductor_face": "(10-10)", "contact": "Er", "contact_structure": "hcp", "contact_space_group": "P6_3/mmc", "spin": "none, so any magnetic order is left out", "terminating_element": null, "segregated_element": null, "method": "Periodic cells of alternating semiconductor and contact, each with two interfaces and its own orientation of the contact, which takes the strain. The learned potential PET-MAD chose each cell's endings and arrangement. Our DFT code then relaxed all but the semiconductor's middle in r²SCAN (PAW, 480 eV). That build's own runs of the bulk crystals set its energies and levels against tables of the crystals' lattices, energies of formation and HSE06 band edges. Those tables and the comparison with measurements were made beforehand, with older builds of our DFT code. A barrier joins r²SCAN's Fermi level to the bulk's HSE06 band edges through the electrostatic potential in that middle, with spin–orbit coupling in the valence edge. It and the interface energy are means of the cell's two interfaces. The interface energy is against the bulk semiconductor and the strained contact, whose strain energy is r²SCAN's, at the chemical potentials given, which are in the middle of any range that is left free, and against the pure element for any added atoms. What any stress in that crystal adds to their difference is taken out. The comparison with measurements doesn't test that strain energy. The interface energy with no reservoir has each cell at the potentials that favour it least, of those that the two crystals allow. A relaxation has settled once its forces are under 0.12 eV/Å and the next step promises under 0.03 eV, or once they are under 0.35 eV/Å and two steps have gained under 0.03 eV.", "check_against_measurements": {"summary": "This method failed its comparison with measurements on such contacts. Against published electron barriers of 28 contacts on ZnO and β-Ga₂O₃, it was 0.57 eV off (root mean square), and 0.28 eV too low on average. The difference between two contacts was 0.75 eV off, which is worse than the 0.25 eV of predicting none, as it makes barriers vary with the metal far more than measured ones do. Compounds and interface energies are unchecked. That comparison came before the search was made to favour stoichiometric faces, and a rerun of most of its cases was still worse than predicting none. The calculated gaps of ZnO and β-Ga₂O₃ are only 2.50 and 4.19 eV, against a measured 3.35 (as quoted in Allen's thesis, University of Canterbury, 2008) and 4.88 (as quoted by Mock et al., Physical Review B 96, 245205, 2017), so hole barriers are probably too low. So these values are this method's, and aren't known to be a real contact's.", "properties": {}}, "notes": ["the 4f electrons of Er are held in the core, as for a trivalent atom", "every interface is clean and at 0 K; the search lets the outer 3 to 4 Å of each crystal mix, which for a reactive metal can take up most or all of the contact, as that may be only 11 Å thick", "the search is short and can miss the lowest arrangement, and the barriers have no image lowering or band bending", "the k-mesh is shifted to leave out the zone's centre, so states at a band's very edge aren't sampled; a negative barrier means that the Fermi level lies in the band, and its size is rough", "VASP supplied the band edges' small steps from the k-mesh to the true extrema, and the spin–orbit shift", "the learned potential was given Y in place of Er", "in choosing the cells, any more or less O than a stoichiometric face has was priced at whichever end of the semiconductor's range of chemical potentials favours it least"], "caution": "Some of these results are doubtful; see the notes after them.", "electron_barrier_eV": 0.19, "hole_barrier_eV": 2.31, "hse06_band_gap_eV": 2.5, "interface_energy_J_per_m2": -9.02, "interface_energy_with_no_reservoir_J_per_m2": -6.31, "values_are": "means over the cells", "cells_without_a_result": 0, "barrier_standard_error_eV": 0.31, "barrier_standard_error_is": "from the difference between a cell's two interfaces", "chemical_potentials_against_the_elements_eV": {"Zn": -1.64, "O": -1.64, "Er": 0.0}, "cells": [{"contact_face": "(0001)", "contact_strains_percent": [4.4, -2.8], "area_angstrom2": 33.8, "formula": "Er15O36Zn29", "electron_barrier_eV": 0.19, "hole_barrier_eV": 2.31, "interface_energy_J_per_m2": -9.02, "rough_electron_barriers_at_the_semiconductors_upper_and_lower_faces_from_the_field_in_its_middle_eV": [0.5, -0.11], "k_mesh": [6, 6, 1], "largest_force_eV_per_angstrom": 0.117, "relaxation_settled": true, "thickest_mixed_layer_angstrom": 4.9, "contact_atoms": 15, "contact_atoms_over_3.6_angstrom_from_the_semiconductors": 0, "structure_from_the_learned_potential": {"lattice_angstrom": [[3.239, 5.226, 0.0], [-3.239, 5.226, 0.0], [-1.418, -0.594, 35.413]], "species": ["O", "Er", "Er", "Er", "O", "O", "O", "O", "Er", "Er", "Er", "O", "Zn", "Zn", "Zn", "Zn", "O", "O", "O", "O", "Zn", "Zn", "Zn", "O", "Zn", "O", "Zn", "O", "Zn", "O", "Zn", "O", "Zn", "O", "Zn", "O", "Zn", "O", "Zn", "O", "Zn", "O", "Zn", "O", "Zn", "O", "Zn", "O", "Zn", "O", "Zn", "O", "Zn", "O", "Zn", "Zn", "O", "O", "O", "O", "Zn", "Zn", "Zn", "Zn", "O", "Er", "O", "O", "Er", "O", "Er", "Zn", "O", "Er", "O", "Er", "Er", "Er", "Er", "Er"], "cartesian_positions_angstrom": [[1.078, 2.716, -15.802], [0.187, 7.871, -14.519], [0.336, 1.06, -14.151], [0.205, 4.27, -14.042], [-1.18, 2.595, -13.318], [1.709, 2.717, -13.138], [0.113, 0.185, -12.071], [0.384, 5.186, -11.922], [1.819, 6.873, -11.323], [1.998, 3.683, -11.248], [-1.452, 5.196, -10.565], [0.755, 8.52, -10.424], [0.431, 2.314, -9.121], [-0.092, 7.316, -8.902], [3.185, 5.331, -7.769], [-0.002, 5.227, -7.528], [0.022, 3.266, -7.438], [0.002, 8.557, -7.415], [-1.651, 5.852, -6.577], [1.62, 5.863, -6.58], [1.627, 7.853, -6.509], [-1.599, 7.836, -6.455], [1.626, 5.258, -4.687], [1.619, 3.274, -4.645], [-1.628, 5.238, -4.683], [-1.616, 3.254, -4.669], [0.0, 2.62, -3.74], [0.0, 0.64, -3.74], [0.0, 7.846, -3.74], [0.0, 5.866, -3.74], [0.0, 0.008, -1.87], [0.0, 8.479, -1.87], [0.0, 5.233, -1.87], [0.0, 3.253, -1.87], [1.619, 2.62, -0.935], [-1.619, 5.866, -0.935], [-1.619, 2.62, -0.935], [1.619, 5.866, -0.935], [-1.619, 5.233, 0.935], [-1.619, 3.253, 0.935], [1.619, 5.233, 0.935], [1.619, 3.253, 0.935], [0.0, 7.846, 1.87], [0.0, 5.866, 1.87], [0.0, 2.62, 1.87], [0.0, 0.64, 1.87], [0.0, 5.233, 3.74], [0.0, 3.253, 3.74], [0.0, 0.008, 3.74], [0.0, 8.479, 3.74], [-1.618, 2.637, 4.671], [1.616, 5.874, 4.665], [1.621, 2.627, 4.678], [-1.619, 5.867, 4.688], [1.594, 5.253, 6.5], [-1.628, 5.245, 6.544], [-1.602, 3.251, 6.525], [1.638, 3.253, 6.546], [-0.023, 0.696, 7.485], [-0.01, 5.931, 7.541], [0.037, 7.91, 7.598], [0.023, 2.664, 7.619], [-0.24, 9.871, 8.978], [0.071, 4.633, 9.017], [1.689, 5.551, 10.193], [1.601, 7.747, 10.502], [-0.93, 4.627, 10.898], [-0.288, 7.958, 11.66], [1.152, 4.137, 11.772], [-0.05, 2.166, 12.13], [-1.415, 6.197, 12.258], [0.404, 8.986, 13.418], [0.438, 5.456, 13.435], [2.311, 6.542, 14.192], [-1.922, 6.65, 14.537], [-0.842, 4.853, 15.234], [-1.063, 8.24, 15.743], [0.627, 10.804, 18.266], [0.574, 3.977, 18.482], [1.018, 7.292, 18.074]]}, "structure_relaxed_in_r2scan": {"lattice_angstrom": [[3.239, 5.226, 0.0], [-3.239, 5.226, 0.0], [-0.96, -0.047, 34.889]], "species": ["O", "Er", "Er", "Er", "O", "O", "O", "O", "Er", "Er", "Er", "O", "Zn", "Zn", "Zn", "Zn", "O", "O", "O", "O", "Zn", "Zn", "Zn", "O", "Zn", "O", "Zn", "O", "Zn", "O", "Zn", "O", "Zn", "O", "Zn", "O", "Zn", "O", "Zn", "O", "Zn", "O", "Zn", "O", "Zn", "O", "Zn", "O", "Zn", "O", "Zn", "O", "Zn", "O", "Zn", "Zn", "O", "O", "O", "O", "Zn", "Zn", "Zn", "Zn", "O", "Er", "O", "O", "Er", "O", "Er", "Zn", "O", "Er", "O", "Er", "Er", "Er", "Er", "Er"], "cartesian_positions_angstrom": [[0.887, 2.894, -15.563], [-0.095, 8.064, -14.407], [0.17, 1.235, -14.058], [0.07, 4.436, -13.957], [-1.376, 2.796, -13.38], [1.544, 2.891, -12.926], [-0.11, 0.423, -12.051], [0.222, 5.402, -11.923], [1.586, 7.094, -11.377], [1.749, 3.924, -11.109], [-1.685, 5.37, -10.651], [0.533, 8.733, -10.567], [0.232, 2.251, -9.127], [-0.234, 7.324, -8.928], [3.254, 5.321, -7.72], [0.036, 5.233, -7.503], [0.015, 3.281, -7.443], [-0.004, 8.542, -7.446], [-1.597, 5.861, -6.547], [1.656, 5.871, -6.575], [1.622, 7.859, -6.534], [-1.609, 7.85, -6.471], [1.625, 5.259, -4.693], [1.618, 3.275, -4.645], [-1.626, 5.23, -4.68], [-1.619, 3.249, -4.671], [0.0, 2.62, -3.74], [0.0, 0.64, -3.74], [0.0, 7.846, -3.74], [0.0, 5.866, -3.74], [0.0, 0.008, -1.87], [0.0, 8.479, -1.87], [0.0, 5.233, -1.87], [0.0, 3.253, -1.87], [1.619, 2.62, -0.935], [-1.619, 5.866, -0.935], [-1.619, 2.62, -0.935], [1.619, 5.866, -0.935], [-1.619, 5.233, 0.935], [-1.619, 3.253, 0.935], [1.619, 5.233, 0.935], [1.619, 3.253, 0.935], [0.0, 7.846, 1.87], [0.0, 5.866, 1.87], [0.0, 2.62, 1.87], [0.0, 0.64, 1.87], [0.0, 5.233, 3.74], [0.0, 3.253, 3.74], [0.0, 0.008, 3.74], [0.0, 8.479, 3.74], [-1.616, 2.631, 4.678], [1.614, 5.87, 4.659], [1.619, 2.622, 4.691], [-1.62, 5.864, 4.677], [1.58, 5.254, 6.506], [-1.647, 5.229, 6.544], [-1.602, 3.242, 6.525], [1.622, 3.254, 6.547], [-0.034, 0.685, 7.473], [-0.034, 5.923, 7.525], [0.021, 7.906, 7.582], [0.014, 2.648, 7.644], [-0.228, 9.873, 8.986], [0.086, 4.641, 9.0], [1.632, 5.602, 10.18], [1.588, 7.784, 10.526], [-0.947, 4.6, 10.956], [-0.326, 7.964, 11.649], [1.136, 4.153, 11.698], [-0.054, 2.151, 12.118], [-1.403, 6.227, 12.229], [0.469, 8.923, 13.308], [0.448, 5.453, 13.35], [2.354, 6.541, 14.097], [-1.917, 6.679, 14.472], [-0.842, 4.818, 15.056], [-0.999, 8.208, 15.596], [0.919, 11.366, 18.008], [0.879, 4.701, 18.071], [1.418, 7.976, 17.845]]}}], "notes_on_the_results": {"notes": ["in cell 1 one or more of the contact's atoms have at least four O neighbours, as in their oxide, which the mixed layer's thickness can miss; the barrier is that of this reacted interface", "in cell 1 the two interfaces together hold much more O than the semiconductor's formula gives, as the search could add and remove atoms; a real contact with less O to draw on could have another barrier", "in cell 1 none of the contact's atoms is clear of the semiconductor's, so the Fermi level is the reacted layer's, which needn't be a metal", "a thin film of so reactive a metal may not keep the strain whose energy is taken out of the interface energy, and that strain energy is worth about 0.05 J/m², or under 1% of the interface energy", "at electron barriers under 0.37 eV the Fermi level is inside r²SCAN's own conduction band, whose electrons may hold the barrier up", "in its cell the two crystals have mixed, so the interface isn't abrupt: the barrier there is that of the mixed layer found, and not of the contact's own crystal and face, and the interface energy includes the heat of that reaction, as far as this thin cell and short search let it go", "the search could add or remove atoms at the chemical potentials given, as if from a reservoir, and the interface energy includes what that gained; had the two crystals been their only source, with pure elements left over, the same cells would give −6.31 J/m², or less if those elements reacted in turn", "the learned potential has this contact's own cell up to 4% from r²SCAN's, so its choice of cells is less sure", "the bulk lattices, and any relaxation that isn't's, with its printed forces, are from older builds, which hold a lanthanide's 4f shell in the core by other PAW files: pslibrary's, with an added f projector"]}, "run_times": ["structure search with the learned potential PET-MAD (80 atoms): 497 s on 16 vCPUs (AMD EPYC).", "r²SCAN relaxation in our DFT code (80 atoms): 102 s on 16 vCPUs (AMD EPYC).", "r²SCAN single point of a contact's cell in our DFT code (80 atoms): 63 s on 16 vCPUs (AMD EPYC).", "r²SCAN single point of the bulk semiconductor in our DFT code (4 atoms): 3 s on 16 vCPUs (AMD EPYC).", "r²SCAN single points of the bulk references in our DFT code, 4 runs (2 to 4 atoms): 3 to 8 s each on 8 vCPUs (AMD EPYC, Intel Xeon).", "r²SCAN relaxation of the bulk contact, strained and unstrained, in our DFT code (2 atoms): 24 s on 4 vCPUs (AMD EPYC)."]}